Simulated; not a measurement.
{"formula": "ZnSO4", "space_group": "Pnma", "property": "point defect", "of": {"defect": "F on O's site", "site": ["O", "4c", 0.1261, 0.25, 0.7676]}, "method": {"name": "r²SCAN supercell at one k-point, searched from several starting structures in PBEsol, corrected for its size, and set against HSE06's band edges", "program": "VASP 6.6.1, with our DFT code for the band edges and the permittivity, and pydefect 0.10.1 for the correction"}, "notes": ["The remaining notes are on the crystal's structure and ground state.", "The gap in r²SCAN is typically 20 to 30% too narrow, by our tests."], "caution": "Some of these results are doubtful; see the notes after them.", "values": {"host_band_gap_eV": 6.23, "stable_charges": [1, -1], "transition_levels": [{"charges": "+1/-1", "above_valence_band_eV": 3.36, "below_conduction_band_eV": 2.87}], "formation_energy_with_fermi_level_at_valence_band_top_eV": {"+1": -2.05, "0": 1.81, "-1": 4.66}, "formation_energy_with_fermi_level_in_mid_gap_eV": 1.06, "growth_for_these_energies": {"favours_the_defect": "most", "chemical_potentials_from_elements_at_0_K_eV": {"F": -2.65, "O": -1.73}, "in_equilibrium_with": ["elemental S", "solid ZnF₂ from the Materials Project", "solid ZnS₂O₆F₂ from Alexandria"]}}, "structure": {"cell": {"a": 8.615, "b": 6.678, "c": 4.763}, "sites": [["Zn", "4a", 0, 0, 0], ["S", "4c", 0.1785, 0.25, 0.4709], ["O", "4c", 0.1261, 0.25, 0.7676], ["O", "4c", 0.353, 0.25, 0.453], ["O", "8d", 0.125, 0.0663, 0.3331]], "relaxed_in": "r²SCAN", "starting_structure": "a measured one from the Crystallography Open Database"}, "ground_state": {"method": "r²SCAN", "program": "our DFT code", "energy_above_hull_meV_per_atom": 0, "magnetic_order": "none"}, "notes_on_the_results": {"notes": ["By its imaginary polar vibration the perfect crystal would distort at 0 K, and these numbers are for the undistorted form.", "Charges from +1 to −1 were calculated, in a supercell of 96 atoms whose images lie 10.9 Å apart. There, at one mean-value k-point, away from Γ, VASP relaxed 13 defect structures with PBEsol, and then, with r²SCAN, the best at each charge that the defect held. A relaxation stops, often at its first step in the second functional, once it is predicted to gain under 4 meV more in the first or 8 meV in the second, and that gain is counted. One that runs out of steps may have up to 50 meV left. The size correction (after Kumagai and Oba) uses a static permittivity taken as 9 to 59 by axis. In our DFT code's perturbation theory with r²SCAN a polar vibration is imaginary, at 43i cm⁻¹, so the crystal has no static permittivity of its own, and that vibration is taken as real and very soft. Of three sites it is on the one that is lowest at a charge of +1, by 0.22 and 0.24 eV in PBEsol. Its other charges were started only there, and on another site its levels may differ.", "Aligned by the mean electrostatic potential, HSE06's valence-band top lies 0.92 eV below r²SCAN's, and its conduction-band bottom 0.50 eV above r²SCAN's, whose gap is 4.81 eV with the supercell's settings. Unless it is said below, a deep level stays put while those edges move, so its depth changes by that edge's shift.", "The level (+1/−1) takes more than one electron at once (negative U), and there the charge 0 lies 0.51 eV higher.", "At a charge of +1, it has 1 S at 1.58 Å, where O had 1 S at 1.48 Å. At a charge of −1, it has 2 Zn at 1.93 Å, where O had 1 S at 1.48 Å (of which 1 S is now 3.08 Å away), and lies 0.3 Å off the site, and one S atom has moved 1.3 Å away from the defect's site.", "F₂ and O₂ are taken as no richer than at 1000 K and 1 bar, and all else is at 0 K. With the Fermi level less than 2.05 eV above the valence-band top, or less than 1.57 eV below the conduction-band bottom, its energy is below zero, so it would form until it had pushed the Fermi level back.", "Only the nearest neighbours are listed, so longer bonds may be left out. HSE06 often makes so wide a gap too narrow, by a few tenths of an eV or, in the widest, by over 2 eV, so levels may lie further from one edge or both than is given, and one just inside the true gap may be missed. The edges' error also passes into the formation energies of charged states, and of those with a shallow or localised carrier.", "Another form of this crystal is 2 meV per atom lower, so this one may be unstable to a distortion that this supercell can't hold."], "on_the_method": {"known_error": "Twenty donors' levels were 0.15 eV from measured ones on average, but the seven deeper than 0.1 eV were 0.4 off and the worst 1.4; formation energies were 0.5 eV off for Schottky and Frenkel pairs, nearly all in halides, and a like calculation of neutral oxygen vacancies was 0.8 eV off."}}, "run_times": {"this_property": ["Our DFT code, r²SCAN single point (24 atoms, 36 k-points): 9 s on 4 vCPUs (Intel Xeon 6975P-C).", "Our DFT code, HSE06 single point (24 atoms, 24 k-points): 26 s on 16 vCPUs (AMD EPYC).", "Our DFT code, r²SCAN single point with band energies (24 atoms, 90 k-points, bands at 4 k-points): 14 s on 4 vCPUs (Intel Xeon).", "Our DFT code, r²SCAN DFPT Γ-point phonons, permittivity and Born charges with their ground state (24 atoms, 36 k-points, further k-points of its own for the field's response): 46 s on 16 vCPUs (AMD EPYC).", "pydefect, finite-size charge corrections, 12 runs: 2 to 3 s each on 4 vCPUs, summing to 31 s.", "Its runs, timed or not, include those on the perfect crystal, and any on an element, but not those behind its hull of competing phases."]}}